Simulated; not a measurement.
{"formula": "K2TlGeBr5", "space_group": "Cmc2_1", "property": "Bader charges", "method": {"name": "r²SCAN+rVV10, with Bader's analysis of the density", "program": "our DFT code", "known_error": "In our tests on over 100 crystals, our DFT code's and VASP's mean charges of an element differed by 0.01 e in the median, and by about 0.3 e at most, in perchlorates, where our DFT code's match a calculation with all the electrons."}, "notes": ["Sites are numbered by element in the order of the structure's list, and are given only where an element's atoms differ by 0.05 e or more.", "A Bader charge is not an oxidation state: in a salt it's usually smaller, and in an alloy it also counts how the atoms share the space.", "Our own script averages the atoms' charges, and gives any maximum of the density on a bond between two like atoms of a non-metal or metalloid to those atoms.", "The values leave out spin–orbit coupling.", "The remaining notes are on the crystal's structure and ground state.", "Without spin–orbit coupling, the gap in r²SCAN+rVV10 of a halide of Tl or Pb is typically about 10% too narrow."], "caution": "The crystal's structure or ground state is in some doubt; see the notes after the results.", "values": {"mean_charges_e": {"K": 0.86, "Tl": 0.66, "Ge": 0.98, "Br": -0.67}, "charges_of_unlike_sites_e": {"Br1": -0.62, "Br2": -0.76, "Br3": -0.65, "Br4": -0.72, "Br5": -0.61}, "mean_basin_volumes_Å3": {"K": 22.5, "Tl": 33.4, "Ge": 18.6, "Br": 38.7}}, "structure": {"cell": {"a": 5.309, "b": 18.611, "c": 11.788}, "sites": [["K", "4a", 0, 0.1024, 0], ["K", "4a", 0, 0.1503, 0.3618], ["Tl", "4a", 0, 0.2056, 0.6687], ["Ge", "4a", 0, 0.4763, 0.253], ["Br", "4a", 0, 0.0185, 0.7283], ["Br", "4a", 0, 0.276, 1.002], ["Br", "4a", 0, 0.3406, 0.3329], ["Br", "4a", 0, 0.3702, 0.6827], ["Br", "4a", 0, 0.4776, 0.9525]], "relaxed_in": "r²SCAN+rVV10", "starting_structure": "a calculated one from the Alexandria database"}, "ground_state": {"method": "r²SCAN+rVV10", "program": "our DFT code", "energy_above_hull_meV_per_atom": 51, "magnetic_order": "none"}, "notes_on_the_results": {"notes": ["The remaining notes are on the crystal's structure and ground state.", "The crystal's relaxation moved far from the starting structure."]}, "run_times": {"this_property": ["Our DFT code, r²SCAN+rVV10 single point with Bader charges (18 atoms, 80 k-points): 24 s on 16 vCPUs (AMD EPYC)."]}}